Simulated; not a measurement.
{"material": "AlN with Zn on 25% of the cation sites and Sn on 25% of the cation sites, stress-free", "wanted": "its permittivity, stiffness and piezoelectric constants", "series": ["AlN with 12 Zn on cation sites and 12 X on cation sites, in a cell of 48 formula units, stress-free: the element X changes", "AlN with 12 X on cation sites and 12 Sn on cation sites, in a cell of 48 formula units, stress-free: the element X changes", "AlN with n Zn on cation sites and n Sn on cation sites, in a cell of 48 formula units, stress-free: the number n changes"], "method": "Plane-wave PAW DFT in our DFT code, at 0 K, in a neutral periodic cell of 48 formula units, Al24Zn12Sn12N48, with a smooth cutoff centred at 570 eV (510 in HSE06). Structures were searched with the learned potential PET-MAD, and relaxed on the forces of r²SCAN+rVV10. The cations are in one fixed quasi-random arrangement. The cell's a and c are relaxed, and it keeps its hexagonal shape. Values in r²SCAN, PBEsol, LDA and HSE06 are each relaxed again in that functional, on its own lattice. Gaps are between the last filled and the first empty level on four k-points that include Γ, after a search for lower electronic states. Optical permittivities and Born charges are by perturbation theory, on k-points that our DFT code refines. The ions' harmonic response, the stiffness and the Berry phases are by finite differences on the k-point (¼, ¼, ¼), and in HSE06 on those four points.", "definitions": "Permittivities are relative and at fixed strain, stiffnesses are at fixed field, and piezoelectric constants are the proper ones. All are those of one domain, with no part from moving walls, hopping defects or a change of phase. Axis 3 is c, from a cation to the anion that it bonds along c, and the tensors are averaged about it. d33f = e33/C33 and e31f = e31 − e33·C13/C33 are a clamped film's, kt² = e33²/(e33² + ε₀·ε33·C33), and the sound speed is the longitudinal one at open circuit. The effective polar frequency is that at which one vibration with all the Born charges' strength would give the ions' part of the permittivity. The shifts are means along axis 3, for a field or a strain along it, and linearity is tested only there. Coordinations are Hoppe's effective ones.", "known_errors": ["Mean errors of r²SCAN+rVV10 against measurements at room temperature, with marks that were set beforehand: undoped wurtzites' stiffness, 5% on 15 values (mark 10%); undoped wurtzites' piezoelectric constants, 17% on 6 values (mark 20%); undoped wurtzites' static permittivity, 8% on 5 values (mark 15%); AlScN's stiffness, 5% on 14 values (mark 10%) and 8% on 6 changes with doping (mark 50%); AlScN's piezoelectric constants e, 10% on 11 values (mark 20%) and 22% on 2 changes with doping (mark 50%); AlScN's piezoelectric constants d, 13% on 7 values (mark 30%); d33 in wurtzite alloys other than AlScN, 57% on 4 values (mark 30%), which misses; their gain in d33, 37% on 6 changes with doping (mark 50%); AlN alloys' coupling, 36% on 7 values (mark 30%) and 65% on 2 changes with doping (mark 50%), which misses; AlN alloys' sound speed, 6% on 5 values (mark 7%) and 20% on 3 changes with doping (mark 50%); AlN alloys' static permittivity, 19% on 8 values (mark 20%); wurtzites' optical permittivity, 12% on 11 values (mark 10%) and 37% on 5 changes with doping (mark 50%), which misses.", "For AlN and its alloys alone, the sizes were off by these amounts: static permittivity −35 to +15% (9 values); constants e −13 to +24% (14 values); constants d −22 to +28% (9 values); coupling −4 to +94% (7 values); stiffness −16 to +14% (19 values); optical permittivity −6 to −3% (3 values).", "Most alloys' measured values are films' or resonators', and laboratories differ by up to about half, so that error may not all be the method's. Strained films, GaN's piezoelectric constants and hosts other than AlN, GaN and ZnO weren't checked against measurements.", "Against denser k-meshes, in three alloys, the semilocal permittivities, stiffnesses and e33 moved by 0.2% at most, and the shears' e by under 2%.", "In 8 polar cells VASP, along our DFT code's patterns of shifts, differed on average by 12.6% in the ions' part of ε33, 1.2% in e33 and 0.3% in C33.", "In 12 nitride alloys, the standard deviation between two or three quasi-random arrangements was 0 to 8% in e33, 1 to 12% in d33f and 0 to 5% in ε33."], "doubts": ["Some of these results are doubtful; see the notes after them."], "phases": {"wurtzite": {"static_permittivity_33": {"r²SCAN+rVV10": 11.72, "r²SCAN": 11.76, "PBEsol": 12.85, "LDA": 12.31, "HSE06": 11.24}, "static_permittivity_11": {"r²SCAN+rVV10": 10.22, "r²SCAN": 10.27, "PBEsol": 11.18, "LDA": 10.77, "HSE06": 9.81}, "optical_permittivity_33": {"r²SCAN+rVV10": 5.82, "r²SCAN": 5.79, "PBEsol": 6.72, "LDA": 6.44, "HSE06": 5.3}, "optical_permittivity_11": {"r²SCAN+rVV10": 5.55, "r²SCAN": 5.53, "PBEsol": 6.32, "LDA": 6.09, "HSE06": 5.1}, "e33_C_per_m2": {"r²SCAN+rVV10": 1.36, "r²SCAN": 1.29, "PBEsol": 1.34, "LDA": 1.41, "HSE06": 1.32}, "e31_C_per_m2": {"r²SCAN+rVV10": -0.57, "r²SCAN": -0.54, "PBEsol": -0.59, "LDA": -0.62, "HSE06": -0.54}, "e15_C_per_m2": {"r²SCAN+rVV10": -0.39, "r²SCAN": -0.36, "PBEsol": -0.4, "LDA": -0.43, "HSE06": -0.37}, "d33_pm_per_V": {"r²SCAN+rVV10": 6.0, "r²SCAN": 5.6, "PBEsol": 6.3, "LDA": 6.3, "HSE06": 5.8}, "d31_pm_per_V": {"r²SCAN+rVV10": -2.7, "r²SCAN": -2.5, "PBEsol": -2.9, "LDA": -3.0, "HSE06": -2.6}, "d15_pm_per_V": {"r²SCAN+rVV10": -4.8, "r²SCAN": -4.4, "PBEsol": -5.3, "LDA": -5.5, "HSE06": -4.4}, "d33f_pm_per_V": {"r²SCAN+rVV10": 4.27, "r²SCAN": 4.08, "PBEsol": 4.44, "LDA": 4.4, "HSE06": 4.18}, "e31f_C_per_m2": {"r²SCAN+rVV10": -1.0, "r²SCAN": -0.93, "PBEsol": -1.02, "LDA": -1.08, "HSE06": -0.95}, "thickness_coupling_kt2_percent": {"r²SCAN+rVV10": 5.3, "r²SCAN": 4.8, "PBEsol": 5.0, "LDA": 5.4, "HSE06": 5.3}, "C33_GPa": {"r²SCAN+rVV10": 319, "r²SCAN": 316, "PBEsol": 302, "LDA": 321, "HSE06": 317}, "C11_GPa": {"r²SCAN+rVV10": 308, "r²SCAN": 306, "PBEsol": 289, "LDA": 306, "HSE06": 309}, "C12_GPa": {"r²SCAN+rVV10": 125, "r²SCAN": 121, "PBEsol": 119, "LDA": 128, "HSE06": 122}, "C13_GPa": {"r²SCAN+rVV10": 100, "r²SCAN": 97, "PBEsol": 97, "LDA": 104, "HSE06": 98}, "C44_GPa": {"r²SCAN+rVV10": 82, "r²SCAN": 83, "PBEsol": 75, "LDA": 79, "HSE06": 85}, "sound_speed_along_c_km_per_s": {"r²SCAN+rVV10": 8.08, "r²SCAN": 8.05, "PBEsol": 7.86, "LDA": 8.02, "HSE06": 8.06}, "gap_eV": {"r²SCAN+rVV10": 0.91, "r²SCAN": 0.92, "PBEsol": 0.53, "LDA": 0.64, "HSE06": 1.81}, "lattice_constants_A": {"r²SCAN+rVV10": [3.235, 5.222], "r²SCAN": [3.242, 5.232], "PBEsol": [3.239, 5.233], "LDA": [3.211, 5.19], "HSE06": [3.241, 5.22]}, "what_explains_them_in_r²SCAN+rVV10": {"c_over_a": 1.614, "mean_u": 0.3789, "least_and_most_buckling_of_a_column_A": [0.51, 0.74], "volume_per_cation_site_A3": 23.67, "density_g_per_cm3": 5.159, "by_element": {"Al": {"coordination": 3.9, "bond_A": 1.901, "bader_charge_e": 2.49, "born_charge_11_33_e": [2.6, 2.71], "shift_against_N_pm_per_MV_per_cm": 0.22, "shift_against_N_pm_per_percent_of_strain": 0.75}, "Zn": {"coordination": 3.9, "bond_A": 2.031, "bader_charge_e": 1.11, "born_charge_11_33_e": [1.92, 2.04], "shift_against_N_pm_per_MV_per_cm": 0.27, "shift_against_N_pm_per_percent_of_strain": 1.08}, "Sn": {"coordination": 3.9, "bond_A": 2.052, "bader_charge_e": 2.02, "born_charge_11_33_e": [3.27, 3.53], "shift_against_N_pm_per_MV_per_cm": 0.37, "shift_against_N_pm_per_percent_of_strain": 1.54}, "N": {"coordination": 3.8, "bond_A": 1.96, "bader_charge_e": -2.03, "born_charge_11_33_e": [-2.6, -2.74]}}, "largest_shear_stress_that_the_held_shape_leaves_GPa": 0.5, "effective_polar_frequency_11_33_per_cm": [537, 504], "ions'_part_of_the_permittivity_33": {"linear": 5.89, "between fields of ±1 MV/cm": 5.89}, "with_the_ions_clamped": {"e33_C_per_m2": -0.63, "C33_GPa": 419}, "ions'_part_of_e33_C_per_m2": {"linear": 1.99, "between strains of ±0.5%": 2.0}}}}, "changes": {"from": "AlN, stress-free", "the wurtzite phase's static permittivity along c": {"r²SCAN+rVV10": 2.57, "r²SCAN": 2.59, "PBEsol": 3.06, "LDA": 2.78, "HSE06": 2.09, "methods_agree_on_the_sign": "yes"}, "the wurtzite phase's e33, in C/m²": {"r²SCAN+rVV10": -0.15, "r²SCAN": -0.17, "PBEsol": -0.25, "LDA": -0.23, "HSE06": -0.21, "methods_agree_on_the_sign": "yes"}, "the wurtzite phase's d33 with its plane clamped, in pm/V": {"r²SCAN+rVV10": 0.35, "r²SCAN": 0.27, "PBEsol": -0.04, "LDA": -0.03, "HSE06": 0.16, "methods_agree_on_the_sign": "too close to tell"}, "the wurtzite phase's thickness coupling kt², in %": {"r²SCAN+rVV10": -1.5, "r²SCAN": -1.6, "PBEsol": -2.6, "LDA": -2.5, "HSE06": -1.8, "methods_agree_on_the_sign": "yes"}, "the wurtzite phase's C33, in GPa": {"r²SCAN+rVV10": -65, "r²SCAN": -68, "PBEsol": -52, "LDA": -50, "HSE06": -64, "methods_agree_on_the_sign": "yes"}}, "r²SCAN+rVV10_structure_of_the_wurtzite_phase": {"cell_A": [[9.706, 0.0, 0.0], [0.0, 11.207, 0.0], [0.0, 0.0, 10.443]], "fractional_positions": {"Al": "0.9957 0.0087 0.0049; 0.1642 0.2422 0.9975; 0.9975 0.0090 0.4979; 0.1603 0.2469 0.5018; 0.0026 0.1708 0.7471; 0.1648 0.4071 0.7468; 0.9970 0.6683 0.2573; 0.9968 0.4961 0.5108; 0.9966 0.6591 0.7450; 0.3264 0.1678 0.2525; 0.5000 0.4113 0.2516; 0.4993 0.2454 0.5050; 0.4984 0.9267 0.2528; 0.4983 0.9269 0.7506; 0.8350 0.2449 0.9850; 0.6718 0.0009 0.5006; 0.8383 0.2453 0.5107; 0.6658 0.1694 0.7427; 0.8302 0.4131 0.7454; 0.6656 0.4953 0.9917; 0.8400 0.9180 0.2544; 0.6704 0.4936 0.5115; 0.8354 0.7509 0.5013; 0.6745 0.6592 0.7512", "Zn": "0.0116 0.1603 0.2506; 0.1687 0.4018 0.2514; 0.1647 0.9355 0.2473; 0.1733 0.9314 0.7518; 0.3330 0.0074 0.0066; 0.3303 0.0153 0.4998; 0.3321 0.1626 0.7390; 0.5031 0.4119 0.7491; 0.3320 0.4887 0.9990; 0.3275 0.6603 0.7566; 0.6726 0.0001 0.9997; 0.8335 0.7553 0.0023", "Sn": "0.0022 0.4943 0.9930; 0.1550 0.7646 0.9930; 0.1557 0.7643 0.5107; 0.4957 0.2480 0.9885; 0.5040 0.7559 0.9819; 0.3264 0.6627 0.2387; 0.3311 0.4855 0.5035; 0.5041 0.7614 0.5159; 0.6701 0.1589 0.2502; 0.8391 0.4103 0.2548; 0.6707 0.6678 0.2503; 0.8388 0.9190 0.7499", "N": "0.9847 0.9970 0.1826; 0.1748 0.2427 0.1766; 0.9950 0.1701 0.4460; 0.1482 0.4125 0.4458; 0.9985 0.0146 0.6783; 0.1542 0.2532 0.6816; 0.9976 0.1684 0.9333; 0.1657 0.4016 0.9297; 0.9997 0.5111 0.1917; 0.1506 0.7479 0.1950; 0.9885 0.6578 0.4405; 0.1541 0.9293 0.4396; 0.9964 0.4958 0.6933; 0.1529 0.7448 0.7020; 0.9939 0.6637 0.9254; 0.1551 0.9349 0.9443; 0.3470 0.0088 0.2015; 0.4959 0.2520 0.1948; 0.3316 0.1892 0.4340; 0.5170 0.4127 0.4359; 0.3450 0.9910 0.6834; 0.5121 0.2459 0.6801; 0.3211 0.1709 0.9331; 0.5086 0.4226 0.9417; 0.3435 0.4893 0.2011; 0.5004 0.7624 0.1903; 0.3330 0.6691 0.4423; 0.5162 0.9226 0.4321; 0.3239 0.4919 0.6959; 0.5159 0.7532 0.7097; 0.3260 0.6645 0.9540; 0.5030 0.9259 0.9289; 0.6700 0.9852 0.1975; 0.8331 0.2489 0.1698; 0.6719 0.1667 0.4490; 0.8328 0.4126 0.4528; 0.6621 0.0042 0.6825; 0.8329 0.2508 0.6916; 0.6756 0.1694 0.9269; 0.8236 0.4103 0.9332; 0.6602 0.4942 0.1826; 0.8437 0.7543 0.2007; 0.6741 0.6584 0.4493; 0.8345 0.9144 0.4442; 0.6799 0.5044 0.6868; 0.8344 0.7406 0.6833; 0.6730 0.6544 0.9354; 0.8448 0.9204 0.9426"}}, "notes_on_the_results": {"doubts": ["In PBEsol the wurtzite phase's gap is under 0.6 eV, where a functional's error in the gap can weigh heavily on the responses."]}, "run_times": ["one phase's search with PET-MAD, and its r²SCAN+rVV10 relaxations in our DFT code, 2 runs (96 atoms): 95 to 140 s each on 8 vCPUs (AMD EPYC).", "r²SCAN+rVV10 relaxations and responses to fields and strains, for 1 phase, in our DFT code (96 atoms): 2,841 s on 16 vCPUs (Intel Xeon).", "the phases relaxed again in r²SCAN, in our DFT code, with steps from PET-MAD (96 atoms): 135 s on 8 vCPUs (Intel Xeon).", "r²SCAN relaxations and responses to fields and strains, for 1 phase, in our DFT code (96 atoms): 1,424 s on 16 vCPUs (AMD EPYC).", "the phases relaxed again in PBEsol, in our DFT code, with steps from PET-MAD (96 atoms): 35 s on 8 vCPUs (AMD EPYC).", "PBEsol relaxations and responses to fields and strains, for 1 phase, in our DFT code (96 atoms): 798 s on 16 vCPUs (AMD EPYC).", "the phases relaxed again in LDA, in our DFT code, with steps from PET-MAD (96 atoms): 69 s on 8 vCPUs (Intel Xeon).", "LDA relaxations and responses to fields and strains, for 1 phase, in our DFT code (96 atoms): 819 s on 16 vCPUs (AMD EPYC).", "HSE06 relaxations and responses to fields and strains, for 1 phase, in our DFT code (96 atoms): 7,627 s on 16 vCPUs (AMD EPYC)."]}